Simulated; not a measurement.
{"formula": "Lu3Y5O12", "space_group": "P1", "property": "relaxed structure and formation energy", "method": {"name": "r²SCAN", "program": "dft", "known_error": "On oxides and halides in our tests, it missed measured formation enthalpies by 0.07 eV per atom and volumes by 1% on average. Its competing phases and elements may have used any of our builds. Put on one zero, their energies agreed within 0.13 meV per atom in nine of ten, but about one magnetic run in fifty ended in another state."}, "notes": ["A learned potential took the relaxation's first steps, and DFT finished it. No distortion of lower symmetry was looked for, except any that an order of spins or orbitals brings, so the crystal may be unstable against one.", "The hull is built from a list of measured and predicted phases of these elements, in the same method. Most of those were relaxed by a learned potential and then loosely by DFT, which in a few left the potential's cell as it was.", "In our tests the cohesive energies of 22 transition metals missed by 0.4 eV per atom on average, and a compound carries its elements' errors in proportion.", "A label such as Lu1 counts that element's sites, in the structure's order.", "The formation energy is relative to hcp Lu (ferromagnetic in r²SCAN, unlike the real metal; the moments lower that metal by about 25 meV per Lu atom), hcp Y (ferromagnetic in r²SCAN, unlike the real metal; the moments lower that metal by about 40 meV per Y atom) and O₂ molecules.", "The gap in r²SCAN is typically 20 to 30% too narrow, by our tests."], "structure": {"cell": {"a": 9.106, "b": 9.097, "c": 9.114, "alpha": 109.45, "beta": 109.54, "gamma": 109.42}, "sites": [["Lu", "1a", 0, 0, 0], ["Lu", "1a", 0.0335, 0.8156, 0.2806], ["Lu", "1a", 0.2481, 0.7827, 0.9656], ["Lu", "1a", 0.314, 0.2822, 0.5297], ["Lu", "1a", 0.533, 0.7504, 0.7176], ["Lu", "1a", 0.8152, 0.2813, 0.0314], ["Y", "1a", 0.0323, 0.315, 0.782], ["Y", "1a", 0.0653, 0.564, 0.4988], ["Y", "1a", 0.2815, 0.5325, 0.2494], ["Y", "1a", 0.2835, 0.0317, 0.7475], ["Y", "1a", 0.5009, 0.5013, 0.9977], ["Y", "1a", 0.5302, 0.2482, 0.2148], ["Y", "1a", 0.5627, 0.0638, 0.4984], ["Y", "1a", 0.7519, 0.7831, 0.4685], ["Y", "1a", 0.7823, 0.5343, 0.7528], ["Y", "1a", 0.7819, 0.0306, 0.2456], ["O", "1a", 0.0103, 0.5241, 0.7083], ["O", "1a", 0.0131, 0.7931, 0.5188], ["O", "1a", 0.026, 0.7645, 0.0243], ["O", "1a", 0.0384, 0.5629, 0.2333], ["O", "1a", 0.0533, 0.2588, 0.0108], ["O", "1a", 0.0565, 0.0769, 0.2795], ["O", "1a", 0.2403, 0.2614, 0.7339], ["O", "1a", 0.2458, 0.0407, 0.9849], ["O", "1a", 0.2727, 0.4885, 0.4783], ["O", "1a", 0.2932, 0.5785, 0.0209], ["O", "1a", 0.3095, 0.0199, 0.5048], ["O", "1a", 0.3288, 0.8035, 0.7645], ["O", "1a", 0.5073, 0.9856, 0.2133], ["O", "1a", 0.5105, 0.8033, 0.4935], ["O", "1a", 0.5218, 0.5017, 0.2592], ["O", "1a", 0.5402, 0.3045, 0.4786], ["O", "1a", 0.5511, 0.5452, 0.7886], ["O", "1a", 0.5562, 0.2713, 0.9763], ["O", "1a", 0.7394, 0.0008, 0.9742], ["O", "1a", 0.7563, 0.7614, 0.2058], ["O", "1a", 0.7706, 0.2926, 0.7839], ["O", "1a", 0.7958, 0.7757, 0.7222], ["O", "1a", 0.8136, 0.3018, 0.2888], ["O", "1a", 0.8238, 0.0638, 0.518]], "relaxed_in": "r²SCAN", "before_relaxation": {"source": "a guess, made by putting other elements into another crystal's structure, and relaxing or resizing it with learned potentials", "space_group": "P1", "cell": {"a": 9.115, "b": 9.116, "c": 9.116, "alpha": 109.47, "beta": 109.47, "gamma": 109.48}, "sites": [["Lu", "1a", 0, 0, 0], ["Lu", "1a", 0.0331, 0.8145, 0.28], ["Lu", "1a", 0.2477, 0.7822, 0.9661], ["Lu", "1a", 0.3129, 0.2819, 0.5292], ["Lu", "1a", 0.5323, 0.7503, 0.7183], ["Lu", "1a", 0.8147, 0.2808, 0.0313], ["Y", "1a", 0.0316, 0.3143, 0.7816], ["Y", "1a", 0.0646, 0.5635, 0.4988], ["Y", "1a", 0.2812, 0.5325, 0.2496], ["Y", "1a", 0.283, 0.0309, 0.7468], ["Y", "1a", 0.5003, 0.5003, 0.9973], ["Y", "1a", 0.5299, 0.2479, 0.2149], ["Y", "1a", 0.5621, 0.0634, 0.4985], ["Y", "1a", 0.7517, 0.7827, 0.4687], ["Y", "1a", 0.7815, 0.5342, 0.7522], ["Y", "1a", 0.7818, 0.0298, 0.2455], ["O", "1a", 0.0098, 0.5237, 0.7083], ["O", "1a", 0.0127, 0.7926, 0.5188], ["O", "1a", 0.0249, 0.7641, 0.0239], ["O", "1a", 0.0382, 0.5631, 0.2337], ["O", "1a", 0.0525, 0.2586, 0.011], ["O", "1a", 0.0563, 0.0764, 0.2794], ["O", "1a", 0.2401, 0.2608, 0.7341], ["O", "1a", 0.2455, 0.0401, 0.985], ["O", "1a", 0.2722, 0.4883, 0.4785], ["O", "1a", 0.2922, 0.5777, 0.0202], ["O", "1a", 0.3087, 0.0194, 0.504], ["O", "1a", 0.3278, 0.8026, 0.7637], ["O", "1a", 0.5066, 0.9856, 0.213], ["O", "1a", 0.5104, 0.8033, 0.494], ["O", "1a", 0.5212, 0.5013, 0.2593], ["O", "1a", 0.5393, 0.3036, 0.4784], ["O", "1a", 0.5501, 0.5447, 0.7882], ["O", "1a", 0.5558, 0.2707, 0.9767], ["O", "1a", 0.7391, 0, 0.9742], ["O", "1a", 0.7558, 0.7606, 0.2054], ["O", "1a", 0.7706, 0.2922, 0.784], ["O", "1a", 0.7951, 0.7753, 0.7222], ["O", "1a", 0.8137, 0.3009, 0.2888], ["O", "1a", 0.8233, 0.0631, 0.5181]]}}, "values": {"formation_energy_eV_per_atom": -3.865, "energy_above_hull_meV_per_atom": 2, "cohesive_energy_eV_per_atom": 7.25, "band_gap_eV": 4.42, "gap_is_direct": false, "least_direct_gap_eV": 4.44, "density_g_per_cm3": 6.64, "volume_Å3_per_atom": 14.53, "magnetic_order": "none", "dimensions_of_bonding": 3, "is_polar": true, "nearest_neighbours_Å": {"Lu–O": 2.2, "Y–O": 2.23}, "neighbours": {"Lu1, Lu2, Lu3, Lu4, Lu5 and Lu6": "6 O at 2.20 to 2.32 Å", "Y1, Y2, Y3, Y4, Y5, Y6, Y7, Y8, Y9 and Y10": "6 O at 2.23 to 2.35 Å", "O1, O2 and O23": "3 Y at 2.23 to 2.27 Å and 1 Lu at 2.29 to 2.31 Å", "O3, O6 and O19": "3 Lu at 2.20 to 2.32 Å and 1 Y at 2.28 Å", "O4 and O12": "2 Lu at 2.21 to 2.23 Å and 2 Y at 2.28 to 2.35 Å", "O5, O8, O9, O11, O17 and O22": "2 Lu at 2.20 to 2.32 Å and 2 Y at 2.23 to 2.28 Å", "O7, O10, O13, O14, O16, O18, O20 and O21": "1 Lu at 2.20 to 2.22 Å and 3 Y at 2.24 to 2.35 Å", "O15 and O24": "4 Y at 2.24 to 2.33 Å"}, "shortest_distances_of_other_pairs_Å": {"Lu–Y": 3.46, "Y–Y": 3.47, "Lu–Lu": 3.48}, "lowest_mixture_of_other_formulas": [{"formula": "Y2O3", "space_group": "Ia-3", "share_of_atoms": 0.625, "formation_energy_eV_per_atom": -3.871, "structure_is_from": "the Materials Project"}, {"formula": "Lu2O3", "space_group": "Ia-3", "share_of_atoms": 0.375, "formation_energy_eV_per_atom": -3.86, "structure_is_from": "the Materials Project"}], "energy_above_that_mixture_meV_per_atom": 2}, "notes_on_the_results": {"notes": ["Through its 6 O, each Lu shares edges with 1 to 4 Lu and 2 to 5 Y, and corners with 1 to 2 Lu (Lu–O–Lu 127 to 128°) and 4 to 5 Y. Through its 6 O, each Y shares edges with 1 to 4 Lu and 2 to 5 Y, and corners with 1 to 4 Lu and 2 to 5 Y (Y–O–Y 122 to 125°).", "Another structure of this formula, one built by analogy in space group I2_12_12_1, lies 2 meV per atom above the crystal, which counts as a tie, and has nearly the same volume.", "The relaxed crystal is itself among the listed phases, one built by analogy with a form of Dy₃Y₅O₁₂.", "No moments survive from a start with parallel spins.", "The band gap is indirect, from a point near k = (0.15, 0.11, −0.14) to Γ. At their nearest, the two edges' k-points lie 0.15 Å⁻¹ apart. The least direct gap lies at Γ. Here k is in the reciprocal axes of the conventional cell."]}, "run_times": {"relaxation_and_ground_state": ["The learned potential PET-MAD, first guess at the structure, which DFT may not use (40 atoms): 14 s on 4 vCPUs (AMD EPYC).", "r²SCAN single point, 2 runs (40 atoms): 41 s (4×4×4 k-mesh) and 44 s (3×3×3 k-mesh, spin-polarised) on 16 vCPUs (AMD EPYC).", "r²SCAN relaxation (40 atoms, 3×3×3 k-mesh, 4 steps): 35 s on 16 vCPUs (AMD EPYC).", "r²SCAN single point with band energies, 4 runs (40 atoms, 3×3×3 k-mesh): from 25 s (bands at 8 k-points) to 74 s (bands at 81 k-points) on 16 vCPUs (AMD EPYC), summing to 2.6 min.", "Together these used 75 vCPU-minutes."]}}